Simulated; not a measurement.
{"formula": "NaMgBeF5", "space_group": "C2/c", "property": "effective masses", "method": {"name": "r²SCAN without spin–orbit coupling or phonons, as the bare bands' conductivity masses, averaged over each edge's carriers at 300 K", "program": "The DFT code and BoltzTraP2 26.3.1", "known_error": "We have no test on bands as narrow as its holes', whose masses depend strongly on the functional, and whose real carriers often hop as small polarons, while in our tests the electrons' masses of 12 semiconductors were 8% off HSE06's."}, "notes": ["A carrier's mass is the harmonic mean over directions.", "The distance to the next band is the least at one k-point, among the states within 0.1 eV of the edge.", "Coordinates of k are in the reciprocal axes of the conventional cell.", "The remaining notes are on the crystal's structure and ground state.", "The gap of a halide in r²SCAN is typically 25 to 35% too narrow, by our tests."], "values": {"electron_mass_mₑ": 0.6, "electron_masses_by_direction_mₑ": {"at 15° from c": 0.59, "across that direction": 0.6}, "electron_density_of_states_mass_mₑ": 0.59, "effective_density_of_conduction_states_at_300_K_per_cm3": 1.1e+19, "conduction_bottom_at": "Γ", "distance_to_the_next_conduction_band_eV": 3.33, "hole_mass_mₑ": 16, "hole_masses_by_direction_mₑ": {"along [10−1]": 8.7, "at 6° from [101]": 17, "along b": 50}, "hole_density_of_states_mass_mₑ": 23, "effective_density_of_valence_states_at_300_K_per_cm3": 2.7e+21, "valence_top_at": "near k = (0.32, 0, −0.18)", "distance_to_the_next_valence_band_eV": 0.0}, "structure": {"cell": {"a": 6.472, "b": 8.521, "c": 7.062, "beta": 113.82}, "sites": [["Na", "4e", 0, 0.3369, 0.25], ["Mg", "4a", 0, 0, 0], ["Be", "4e", 0, 0.6819, 0.25], ["F", "4e", 0, 0.0818, 0.25], ["F", "8f", 0.1058, 0.2121, 0.6325], ["F", "8f", 0.1772, 0.4295, 0.9081]], "relaxed_in": "r²SCAN", "starting_structure": "a calculated one from the Alexandria database"}, "ground_state": {"method": "r²SCAN", "program": "dft", "energy_above_hull_meV_per_atom": 0, "magnetic_order": "none"}, "run_times": {"this_property": ["r²SCAN single point with band energies, 5 runs (16 atoms, 48 k-points): from 7 s (bands at 93 k-points) to 13 s (bands at 320 k-points) on 16 vCPUs (AMD EPYC), summing to 49 s.", "r²SCAN single point with band energies (16 atoms, 48 k-points, bands at 1 k-point): 7 s on 4 vCPUs (Intel Xeon).", "BoltzTraP2, band interpolation and Boltzmann transport (16 atoms, 7 bands, 491 irreducible k-points): 10 s on 4 vCPUs (AMD EPYC).", "Together these used 14 vCPU-minutes."]}}